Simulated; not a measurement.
{"formula": "Mn5CrO8", "space_group": "C2/m", "property": "magnetic ordering temperature, exchange couplings and magnons", "method": {"name": "r²SCAN linear response, with a classical Monte Carlo", "program": "The DFT code and UppASD 6.0.2"}, "notes": ["These values belong to the calculated collinear order, which may well not be the real one, and another order would have others.", "The spins are turned slightly, with all the electrons free to relax, and the energy is mapped on E = −Σ J e·e over pairs of unit vectors, so a positive J favours parallel spins.", "The response leaves out the U with which the crystal was relaxed.", "The model leaves out anisotropy, which can hold a collinear order against a small gain.", "The Curie–Weiss temperature is much rougher than an ordering temperature, and can have the wrong sign where couplings compete.", "A coupling's neighbours are the number of such pairs that an atom of its first site has, on average.", "An element's sites are numbered as they come in the structure.", "The remaining notes are on the crystal's structure and ground state.", "In our tests on oxides, the gap in r²SCAN with a U missed measured ones by 0.5 eV on average, and was about as often too wide as too narrow.", "r²SCAN+U can choose the wrong magnetic order, or give one to a crystal that really has none."], "caution": "Some of these results are doubtful; see the notes after them.", "values": {"neel_temperature_K": null, "mean_field_temperature_K": null, "curie_weiss_temperature_K": -311, "model_keeps_the_order": false, "magnon_bandwidth_meV": null, "mean_spins_with_what_they_induce_μB": {"Mn1": 4.01, "Mn2": 3.95, "Mn3": 4.8, "Cr": 2.87}, "chief_couplings": [{"pair": "Mn2–Mn2", "distance_Å": 2.92, "neighbours": 2, "spins": "opposed", "J_meV": -21.8}, {"pair": "Mn1–Cr", "distance_Å": 2.93, "neighbours": 2, "spins": "opposed", "J_meV": -13.4}, {"pair": "Mn2–Cr", "distance_Å": 3.06, "neighbours": 1, "spins": "parallel", "J_meV": 5.2}, {"pair": "Mn2–Cr", "distance_Å": 3.06, "neighbours": 1, "spins": "opposed", "J_meV": 3.7}, {"pair": "Mn1–Mn2", "distance_Å": 3.09, "neighbours": 4, "spins": "half opposed", "J_meV": -6.4}, {"pair": "Mn2–Mn3", "distance_Å": 3.44, "neighbours": 1, "spins": "opposed", "J_meV": -5.8}, {"pair": "Mn2–Mn3", "distance_Å": 3.44, "neighbours": 1, "spins": "parallel", "J_meV": -3.6}, {"pair": "Mn2–Mn3", "distance_Å": 3.74, "neighbours": 2, "spins": "half opposed", "J_meV": -12.4}, {"pair": "Mn1–Mn3", "distance_Å": 3.45, "neighbours": 4, "spins": "parallel", "J_meV": -8.2}, {"pair": "Mn1–Mn3", "distance_Å": 3.69, "neighbours": 2, "spins": "opposed", "J_meV": -7.9}, {"pair": "Mn3–Cr", "distance_Å": 3.49, "neighbours": 2, "spins": "opposed", "J_meV": -7.3}]}, "structure": {"cell": {"a": 10.77, "b": 5.831, "c": 5.86, "beta": 122.26}, "sites": [["Mn", "2a", 0, 0, 0], ["Mn", "4f", 0.25, 0.25, 0.5], ["Mn", "4i", 0.3718, 0, 0.1162], ["Cr", "2c", 0, 0, 0.5], ["O", "4i", 0.2238, 0, 0.6999], ["O", "4i", 0.2486, 0, 0.2841], ["O", "8j", 0.0056, 0.2236, 0.2495]], "relaxed_in": "r²SCAN+U (U = 1.7 eV on Mn and 1 eV on Cr)", "starting_structure": "a calculated one from the Materials Project"}, "ground_state": {"method": "r²SCAN+U", "program": "dft", "energy_above_hull_meV_per_atom": 12, "magnetic_order": "antiferromagnetic", "kind_of_order_is_decided_in_this_method": false}, "notes_on_the_results": {"notes": ["In this calculation it is an insulator. The moment on O3 (0.14 μB) counts as induced, and not as a spin. Induced moments are by Hirshfeld's partitioning.", "All of one atom's couplings add up to: Mn1 +6.48, Mn2 +43.7, Mn3 +8.88, Cr +59.9 meV. In such a sum each counts as positive where it favours this order. The model fades them out between 7 and 14 Å, and each sum is of the faded ones, though the chief couplings are given whole. Pairs that the crystal's symmetry relates have different couplings in this order, which no Heisenberg model on a rigid lattice would give. The couplings are therefore averaged, and then add up to: Mn1 +6.36, Mn2 +38.2, Mn3 +5.00, Cr +56.8 meV. In the model, parallel spins lie 51 meV per spin above this order, with the structure held.", "Cooled in UppASD, the model ends in a spiral or canted state, 7.7 meV per spin below this order. That gain is 38.1% of the cooled state's energy. In that state the Mn1–Mn3 pairs at 3.45 Å that are parallel in this order have a mean cosine of −0.54, and the Mn2–Mn3 pairs at 3.74 Å that are parallel in this order have a mean cosine of −0.34. That is for the averaged couplings. With those that were calculated, a small turn lowers this order's energy markedly, so a canted state or another order may lie lower.", "In a classical Monte Carlo (UppASD) the cooled state orders at 59 K, against 184 K in mean field. Since that state isn't the collinear order that was calculated, neither of its temperatures is given as a value. Couplings from small turns may not hold so far from the calculated order, so they suggest only that turning some spins would lower it.", "The response is on a k-mesh of 96 points, with a smearing of 0.05 eV.", "With the same couplings, quantum spins that all had one S would have mean-field and Curie–Weiss temperatures (S + 1)/S times as large as these classical ones. But the model's moments differ in size, and if the real spins do too, no such factor holds.", "For Cr, Mn, Fe and Ni, r²SCAN's couplings are usually too strong (judging by Alaei et al., arXiv:2504.15764). Classical spins order too low, which partly hides that in the temperature.", "The remaining notes are on the crystal's structure and ground state.", "The magnetic order is undecided, since the lowest states are too close to rank with confidence.", "The gap depends on the order: in r²SCAN+U and on the same k-points, another state, with a net moment of 1.0 μB per formula unit, has a gap that is 0.16 eV narrower."]}, "run_times": {"this_property": ["r²SCAN single point (28 atoms, 60 k-points, spin-polarised, light settings): 31 s on 16 vCPUs (AMD EPYC).", "r²SCAN single point with exchange couplings (28 atoms, 96 k-points, spin-polarised): 12 min on 16 vCPUs (Intel Xeon).", "UppASD, classical Heisenberg Monte Carlo temperature scan with the model's ground state (12 spins and 2,652 couplings per cell, supercells of some thousands of spins): 5.4 min on 2 vCPUs (AMD EPYC).", "Together these used 3.6 vCPU-hours."]}}